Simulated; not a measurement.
{"formula": "Zr2SnC", "space_group": "P6_3/mmc", "property": "relaxed structure and ground state", "method": {"name": "r²SCAN+D4", "program": "dft", "in_general": "The crystal is relaxed with density functional theory in a plane-wave PAW code, using r²SCAN+D4, with spin. That is r²SCAN, a meta-GGA functional, with the D4 correction for dispersion forces. DFT starts from a learned potential's guess (PET-MAD or PET-OMat) where that lies near the starting structure, and from the starting structure too where the guess goes far. A few collinear magnetic orders are tried wherever a moment survives, and the relaxation keeps the starting symmetry unless such an order lowers it. All this is at 0 K, for perfectly ordered crystals, without zero-point energy, spin–orbit coupling or a Hubbard U. D4 adds an attraction between pairs of atoms, whose strength goes by their elements, their numbers of neighbours and their estimated charges, and a term for triples. For many elements the pairs' strength can change abruptly with the number of neighbours, which put steps of up to 40 meV per atom in the energies of their measured crystals as we scaled the cells. Such steps turned up with Be, Na, Mg, K, Ca, Cr, Mn, Fe, Co, Ni, Rb, Sr, Tc, Ru, Pd, In, Sn, Cs, Ba, Eu, Re, Os, Tl and Pb, though seldom with some of them. Smaller ones, of up to about 7 meV per atom, also turned up with some of the other elements, most often Mo and W.", "caveats": ["Grey tin, the reference for Sn, really lies about 0.02 eV per atom below white tin, the metal (Mehl et al., arXiv:2010.07168), and r²SCAN makes that 0.13. So a metal's formation energy can be about 0.1 eV too high for each Sn atom, as our fit to measured intermetallics also finds, with a wide scatter. That changes its energy above competing phases only as far as elemental Sn is one of those competing phases."]}, "notes": ["Grey tin, the reference for Sn, really lies about 0.02 eV per atom below white tin, the metal (Mehl et al., arXiv:2010.07168), and r²SCAN makes that 0.13. So a metal's formation energy can be about 0.1 eV too high for each Sn atom, as our fit to measured intermetallics also finds, with a wide scatter. That changes its energy above competing phases only as far as elemental Sn is one of those competing phases.", "The dispersion term of r²SCAN+D4 can change abruptly with an atom's number of neighbours. As we scaled measured crystals' cells, this put steps of up to 7 meV per atom in the energies of some with Sn. We didn't check this crystal or its elements' references for such a step. One could make its cell and energy wrong."], "values": {"volume_Å3_per_atom": 17.96, "density_g_per_cm3": 7.24, "formation_energy_eV_per_atom": -0.9, "band_gap_eV": 0.0, "magnetic_order": "none"}, "structure": {"cell": {"a": 3.368, "c": 14.632}, "sites": [["Zr", "4f", "1/3", "2/3", 0.5853], ["Sn", "2c", "1/3", "2/3", 0.25], ["C", "2a", 0, 0, 0]], "relaxed_in": "r²SCAN+D4", "starting_structure": "a calculated one from the Materials Project", "before_relaxation": {"space_group": "P6_3/mmc", "cell": {"a": 3.377, "c": 14.655}, "sites": [["Zr", "4f", "1/3", "2/3", 0.5849], ["Sn", "2c", "1/3", "2/3", 0.25], ["C", "2a", 0, 0, 0]]}}, "notes_on_the_results": {"notes": ["Relaxed Zr₂SnC: space group P6_3/mmc, 8 atoms in the primitive cell, 17.96 Å³ per atom, 7.24 g/cm³", "Neighbours: Zr has 3 C at 2.31 Å, 3 Sn at 3.10 Å and 9 Zr (3 at 3.16 and 6 at 3.37 Å). Sn has 6 Zr at 3.10 Å and 6 Sn at 3.37 Å [anticuboctahedron]. C has 6 Zr at 2.31 Å [CZr₆ octahedron, angles 86 to 94°].", "Formation energy: −0.900 eV per atom, from ω-Zr (space group P6/mmm; r²SCAN+D4 puts this form 13 meV per atom lower than hcp Zr), grey Sn (space group Fd-3m) and graphite (space group P6_3/mmc).", "Magnetism: no moments. No lower state came from starting with parallel spins.", "Band gap (r²SCAN+D4): none, so it is a metal. The density of states at the Fermi level, averaged over about 0.1 eV, is 0.39 per eV per atom."]}, "run_times": {"this_calculation": ["r²SCAN+D4 single point, 5 runs (8 atoms): from 7 s (363 k-points, light settings) to 16 s (900 k-points) on 4 vCPUs (Intel Xeon), summing to 56 s.", "r²SCAN+D4 relaxation (8 atoms, 363 k-points, 5 steps): 14 s on 4 vCPUs (Intel Xeon).", "r²SCAN+D4 relaxation (8 atoms, 900 k-points, 4 steps): 18 s on 16 vCPUs (Intel Xeon).", "r²SCAN+D4 single point with band energies (8 atoms, 432 k-points, bands at 148 k-points): 17 s on 4 vCPUs (Intel Xeon).", "Together these used 11 vCPU-minutes."]}}